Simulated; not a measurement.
{"formula": "La5Ag4Ga", "space_group": "P4/mmm", "property": "orbital make-up of the electronic states", "method": {"name": "r²SCAN, with Löwdin's projections of the states", "program": "our DFT code", "known_error": "In our tests on 61 crystals, our DFT code and VASP agreed within 0.05 eV on a centre and 1 point on a share nine times in ten, but another choice of orbitals often changes a share by 10 to 60% of itself, and typically moves a centre by 0.1 eV, or by 0.3 for an early metal's d and 0.7 for a metal's p."}, "notes": ["Our DFT code projects the states on free atoms' orbitals, made orthogonal by Löwdin's method, and our own script averages over energy, so counts and shares are approximate.", "A shell's centre is the mean energy of the middle 80% of its filled states, over all its element's atoms, and its marks are the means around their 10% and 90% points. Its count includes its share of the bonds, so a formally empty shell has one too.", "Energies are from the Fermi level, and states are counted down to −12 eV, or −17 for La 5d, Ga 4s and Ga 4p. A shell may have gaps between its marks, so its centre is a mean and needn't be a level. Weight in a distant band can pull a mark far out, and the centre too.", "Densities of states are of both spins, and are converged to about 5%, except beside narrow peaks and in dips. Those at the Fermi level are averaged over about 0.1 eV, so beside a steep edge they take in its tail.", "The rest of the states lies in shells that aren't named, such as most elements' outer s, or in no orbital, as between the atoms. Most metals' empty p shells aren't projected on, so their neighbours' counts and shares take in part of that weight.", "The d shell of La is wide enough to take in part of the neighbours' states, so its weight in the filled states and at the Fermi level can be too high.", "The f shell of La is empty in the free atom, so its count is mixed in from other states, and its weight in the filled states and at the Fermi level depends much on the projection."], "caution": "The crystal's structure or ground state is in some doubt; see the notes after the results.", "values": {"filled_shells": {"La 5d": {"electrons_per_atom": 2.2, "centre_eV": -1.77, "lower_mark_eV": -5.1, "upper_mark_eV": -0.2}, "La 4f": {"electrons_per_atom": 0.1, "centre_eV": -1.39, "lower_mark_eV": -5.1, "upper_mark_eV": -0.1}, "Ag 4d": {"electrons_per_atom": 9.7, "centre_eV": -5.07, "lower_mark_eV": -5.3, "upper_mark_eV": -4.8}, "Ga 4s": {"electrons_per_atom": 1.2, "centre_eV": -5.97, "lower_mark_eV": -6.7, "upper_mark_eV": -4.1}, "Ga 4p": {"electrons_per_atom": 2.0, "centre_eV": -1.45, "lower_mark_eV": -3.2, "upper_mark_eV": -0.4}}, "states_at_the_fermi_level_per_eV_per_atom": 0.76, "mean_states_per_eV_per_atom_in_ranges_from_the_fermi_level": {"−1.5 to 0 eV": 0.67, "−0.3 to 0 eV": 0.73, "0 to 0.3 eV": 1.03, "0 to 1.5 eV": 1.32}, "shares_at_the_fermi_level_percent": {"La 5d": 70, "La 4f": 7, "Ga 4p": 4, "Ag 4d": 4, "Ga 4s": 1, "the rest": 15}, "states_at_the_fermi_level_per_eV_per_atom_of_its_element": {"La 5d": 1.06, "La 4f": 0.11, "Ag 4d": 0.067, "Ga 4s": 0.044, "Ga 4p": 0.34}}, "structure": {"cell": {"a": 3.799, "c": 19.121}, "sites": [["La", "1a", 0, 0, 0], ["La", "2g", 0, 0, 0.201], ["La", "2g", 0, 0, 0.4034], ["Ag", "2h", 0.5, 0.5, 0.0999], ["Ag", "2h", 0.5, 0.5, 0.2995], ["Ga", "1d", 0.5, 0.5, 0.5]], "relaxed_in": "r²SCAN", "starting_structure": "a calculated one from the Alexandria database"}, "ground_state": {"method": "r²SCAN", "program": "our DFT code", "energy_above_hull_meV_per_atom": 17, "magnetic_order": "ferromagnetic", "kind_of_order_is_decided_in_this_method": false}, "notes_on_the_results": {"notes": ["Within 1.5 eV of the Fermi level the density of states, per eV and atom and averaged over about 0.1 eV, is highest (2.78) at the upper end of that range. Within 1.5 eV of the Fermi level it is lowest (0.39) at the lower end of that range.", "The remaining notes are on the crystal's structure and ground state.", "DFT often gives a metal weak moments that the real one lacks, so this one's may not be real."]}, "run_times": {"this_property": ["Our DFT code, r²SCAN single point with density of states (10 atoms, 243 k-points, 1,156-point k-mesh for the density of states, spin-polarised): 54 s on 16 vCPUs (AMD EPYC)."]}}